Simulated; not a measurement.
{"formula": "BaBi2Mo4O16", "space_group": "C2/c", "property": "relaxed structure and formation energy", "method": {"name": "r²SCAN", "program": "dft", "known_error": "On oxides and halides in our tests, it missed measured formation enthalpies by 0.07 eV per atom and volumes by 1% on average. Its competing phases and elements may have used any of our builds. Put on one zero, their energies agreed within 0.13 meV per atom in nine of ten, but about one magnetic run in fifty ended in another state."}, "notes": ["A learned potential took the relaxation's first steps, and DFT finished it. No distortion of lower symmetry was looked for, except any that an order of spins or orbitals brings, so the crystal may be unstable against one.", "The values with spin–orbit coupling rest on a further run, with no atom moved. All the others leave it out. In our tests on four compounds of Pb, formation energies lay 0.12 eV per atom below measured enthalpies on average without the coupling, and 0.03 below with it.", "The hull is built from a list of measured and predicted phases of these elements, in the same method. Most of those were relaxed by a learned potential and then loosely by DFT, which in a few left the potential's cell as it was.", "In our tests the cohesive energies of 22 transition metals missed by 0.4 eV per atom on average, and a compound carries its elements' errors in proportion.", "Without spin–orbit coupling, which lowers free atoms of Tl, Pb, Bi and Po, the cohesive energy is too high.", "A label such as Mo1 counts that element's sites, in the structure's order.", "The formation energy is relative to bcc Ba, rhombohedral Bi, bcc Mo and O₂ molecules.", "Our list of phases has no other structure of this formula, so none was compared.", "With spin–orbit coupling a gap in r²SCAN is usually too narrow, so it needn't be nearer the real one than the gap without."], "caution": "Some of these results are doubtful; see the notes after them.", "values": {"formation_energy_eV_per_atom": -2.142, "energy_above_hull_meV_per_atom": 0, "cohesive_energy_eV_per_atom": 5.38, "band_gap_eV": 3.26, "gap_is_direct": true, "least_direct_gap_eV": 3.26, "density_g_per_cm3": 5.93, "volume_Å3_per_atom": 14.55, "magnetic_order": "none", "formation_energy_with_spin_orbit_eV_per_atom": -2.094, "band_gap_with_spin_orbit_eV": 3.01, "least_direct_gap_with_spin_orbit_eV": 3.01, "dimensions_of_bonding": 3, "is_polar": false, "nearest_neighbours_Å": {"Mo–O": 1.71, "Bi–O": 2.27, "Ba–O": 2.69}, "neighbours": {"Ba": "10 O at 2.69 to 3.09 Å", "Bi": "8 O at 2.27 to 2.64 Å [BiO₈ triangular dodecahedron]", "Mo1 and Mo2": "4 O at 1.71 to 1.83 Å [MoO₄ tetrahedron, angles 105 to 116°]", "O1, O2 and O5": "1 Mo at 1.71 to 1.73 Å and 1 Ba at 2.69 to 2.99 Å", "O3, O4 and O7": "1 Mo at 1.80 to 1.83 Å and 2 Bi at 2.34 to 2.64 Å", "O6 and O8": "1 Mo at 1.79 to 1.82 Å, 1 Bi at 2.27 to 2.35 Å (Mo–O–Bi 123 to 136°) and 1 Ba at 3.00 to 3.09 Å"}, "shortest_distances_of_other_pairs_Å": {"Bi–Mo": 3.6, "Mo–Mo": 3.81, "Bi–Bi": 3.97}, "lowest_mixture_of_other_formulas": [{"formula": "Bi2Mo3O12", "space_group": "P2_1/c", "share_of_atoms": 0.739, "formation_energy_eV_per_atom": -1.909, "structure_is_from": "the Materials Project"}, {"formula": "BaMoO4", "space_group": "I4_1/a", "share_of_atoms": 0.261, "formation_energy_eV_per_atom": -2.761, "structure_is_from": "the Materials Project"}], "energy_above_that_mixture_meV_per_atom": -11}, "structure": {"cell": {"a": 5.324, "b": 12.87, "c": 19.54, "beta": 91.58}, "sites": [["Ba", "4e", 0, 0.0291, 0.25], ["Bi", "8f", 0.0023, 0.1489, 0.4615], ["Mo", "8f", 0.003, 0.2609, 0.8483], ["Mo", "8f", 0.0185, 0.4415, 0.0915], ["O", "8f", 0.1173, 0.4178, 0.3317], ["O", "8f", 0.1197, 0.1419, 0.8232], ["O", "8f", 0.1501, 0.3279, 0.049], ["O", "8f", 0.1645, 0.246, 0.5715], ["O", "8f", 0.2082, 0.307, 0.713], ["O", "8f", 0.2366, 0.149, 0.1368], ["O", "8f", 0.2351, 0.4856, 0.4641], ["O", "8f", 0.2455, 0.4578, 0.6063]], "relaxed_in": "r²SCAN", "before_relaxation": {"source": "a calculated one from the Materials Project", "space_group": "C2/c", "cell": {"a": 5.399, "b": 13.054, "c": 19.699, "beta": 91.41}, "sites": [["Ba", "4e", 0, 0.03, 0.25], ["Bi", "8f", 0.0022, 0.1494, 0.4623], ["Mo", "8f", 0.0045, 0.2609, 0.8484], ["Mo", "8f", 0.0185, 0.4412, 0.0921], ["O", "8f", 0.1175, 0.4176, 0.3303], ["O", "8f", 0.1197, 0.1417, 0.8221], ["O", "8f", 0.1532, 0.3271, 0.0492], ["O", "8f", 0.1627, 0.2461, 0.57], ["O", "8f", 0.2091, 0.3071, 0.7127], ["O", "8f", 0.2345, 0.1487, 0.1376], ["O", "8f", 0.237, 0.4846, 0.464], ["O", "8f", 0.2458, 0.4581, 0.607]]}}, "notes_on_the_results": {"notes": ["Through its 10 O, Ba shares edges with 2 Bi, and corners with 10 Mo. Through its 8 O, Bi shares edges with 1 Ba and 3 Bi, and corners with 8 Mo. Through its 4 O, Mo1 shares corners with 3 Ba and 3 Bi. Through its 4 O, Mo2 shares corners with 2 Ba and 5 Bi.", "The relaxed crystal is itself among the listed phases, one from the Materials Project, and the Materials Project or the COD lists a sample in its space group.", "No moments survive from a start with parallel spins.", "The band gap is direct, at a point near k = (0.41, 0.11, 0.23). Here k is in the reciprocal axes of the conventional cell.", "Its band edges weren't searched for again with spin–orbit coupling, so its gap with that may be too wide.", "Without spin–orbit coupling, a wide gap in r²SCAN of an oxide of Bi is typically within about 10% of the measured edge of absorption."]}, "run_times": {"relaxation_and_ground_state": ["The learned potential PET-MAD, first guess at the structure, which DFT may not use (46 atoms): 28 s on 4 vCPUs (Intel Xeon).", "r²SCAN single point, 2 runs (46 atoms): 15 s (12 k-points) and 2.0 min (24 k-points, spin-polarised) on 4 vCPUs.", "r²SCAN relaxation (46 atoms, 24 k-points, 7 steps): 19 s on 16 vCPUs (AMD EPYC).", "r²SCAN relaxation (46 atoms, 54 k-points, 2 steps): 3 s on one H100 GPU.", "r²SCAN single point with band energies, 2 runs (46 atoms, 24 k-points): 21 s (bands at 51 k-points) and 39 s (bands at 45 k-points) on 16 vCPUs (AMD EPYC).", "r²SCAN single point with band energies (46 atoms, 24 k-points, bands at 13 k-points): 4 s on one H100 GPU.", "r²SCAN+SOC single point with band energies (46 atoms, 12 k-points, bands at 15 k-points): 44 s on 16 vCPUs (AMD EPYC).", "Together these used 44 vCPU-minutes and 7 s of an H100."]}}